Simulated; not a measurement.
{"formula": "SnSe", "space_group": "Pnma", "property": "relaxed structure and ground state", "method": {"name": "vdW-DF2", "program": "VASP 6.6.1", "in_general": "The crystal is relaxed with density functional theory in VASP, a plane-wave PAW code, using vdW-DF2, a nonlocal van der Waals functional, with spin. DFT starts from a learned potential's guess (PET-MAD or PET-OMat) where that lies near the starting structure, and from the starting structure too where the guess goes far. A few collinear magnetic orders are tried wherever a moment survives, and the relaxation keeps the starting symmetry unless such an order lowers it. All this is at 0 K, for perfectly ordered crystals, without zero-point energy, spin–orbit coupling or a Hubbard U. VASP gives the energies, forces and stresses, and our own optimiser moves the atoms and the cell, with the stress corrected for the finite cutoff."}, "values": {"volume_Å3_per_atom": 33.21, "density_g_per_cm3": 4.94, "formation_energy_eV_per_atom": -0.489, "band_gap_eV": 0.93, "least_direct_gap_eV": 1.0, "magnetic_order": "none"}, "structure": {"cell": {"a": 12.537, "b": 4.323, "c": 4.902}, "sites": [["Sn", "4c", 0.1276, 0.25, 0.1574], ["Se", "4c", 0.3523, 0.25, 0.0431]], "relaxed_in": "vdW-DF2", "starting_structure": "a calculated one from the Materials Project", "before_relaxation": {"space_group": "Pnma", "cell": {"a": 11.664, "b": 4.126, "c": 4.701}, "sites": [["Sn", "4c", 0.1188, 0.25, 0.1234], ["Se", "4c", 0.3514, 0.25, 0.0092]]}}, "notes_on_the_results": {"notes": ["Relaxed SnSe: space group Pnma, 8 atoms in the primitive cell, 33.21 Å³ per atom, 4.94 g/cm³", "Neighbours: Sn has 3 Se (1 at 2.87 and 2 at 2.88 Å) [SnSe₃ trigonal pyramid]. Se has 3 Sn (1 at 2.87 and 2 at 2.88 Å).", "The strongest bonds, judged by their lengths, form layers, and the shortest contact between those is Sn–Se at 3.75 Å.", "Formation energy: −0.489 eV per atom, from grey Sn (space group Fd-3m) and trigonal Se (space group P3_121).", "Magnetism: no moments survive from a start with parallel spins.", "Band gap (vdW-DF2): 0.93 eV, indirect, from a point near k = (0, 0, 0.37) to a point near k = (0, 0.4, 0). The least direct gap is 1.00 eV, at a point near k = (0, 0, 0.38). Here k is in the reciprocal axes of the conventional cell."]}, "run_times": {"this_calculation": ["VASP, vdW-DF2 single point (8 atoms, 24 k-points, spin-polarised, light settings): 44 s on 16 vCPUs (AMD EPYC).", "The learned potential PET-OMat, finite-difference Hessian to precondition DFT's relaxation, 2 runs (8 atoms): 12 s each on 4 vCPUs (AMD EPYC).", "VASP, vdW-DF2 relaxation, 2 runs (8 atoms): 3.0 min (24 k-points, 6 steps) and 6.4 min (72 k-points, 5 steps) on 16 vCPUs.", "VASP, vdW-DF2 single point with band energies (8 atoms, 40 k-points, bands at 148 k-points): 3.1 min on 16 vCPUs (AMD EPYC).", "Together these used 3.6 vCPU-hours."]}}